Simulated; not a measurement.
{"material": "amorphous Sm₀.₉Al₀.₁O₁.₀₉N₀.₂₇ on GaAs", "family": "amorphous insulators on silicon, germanium and other cubic channels", "design": {"channel": "GaAs", "host": "Sm", "guest": "Al", "share": 0.1, "nitrogen": 0.2}, "what": "one periodic stack of amorphous Sm₀.₉Al₀.₁O₁.₀₉N₀.₂₇ and GaAs(001), with two interfaces", "formula": "Al5Ga48Sm48As40N17O66", "method": "A stack is periodic, with two abrupt interfaces on GaAs(001), and has no native oxide, interlayer, hydrogen or fixed charge. Both of the channel's faces end in Ga. The insulator has just enough extra anions to take the electrons of the faces' cut bonds. The insulator was melted and quenched between the faces by the learned potential PET-MAD, with every mass set to 25 u, under restraints that keep the channel whole, its back bonds free of anions, the anions apart and the film unpolarised. Then r²SCAN relaxed it for up to about eight steps at one k-point, with the channel's inner planes held, and lined up the two sides by the potentials at their atoms. The insulator's edges are medians over 6 cells of the glass alone, which PET-MAD quenched and r²SCAN relaxed. They are from PBE0 with 1/ε∞ of exact exchange, in one snapshot of PET-MAD's zero-point and 300 K vibrations. The channel's edges are HSE06's at r²SCAN's lattice, with the valence edge raised as spin–orbit coupling raises r²SCAN's. The code is our DFT code, but for the channel's lattice and spin–orbit shift and the glass's ε∞, which are VASP's.", "check_against_measurements": {"summary": "This method failed its check, against internal photoemission from one group on 12 channels and photoemission from seven groups on silicon. Between channels, a change in the insulator's conduction edge over the channel's valence edge was 0.68 eV off (root mean square), where 0.5 was allowed and predicting no change gives 0.70. A change of insulator was 0.69 eV off for electrons, against 0.64, and 0.87 for holes, against 0.92. Without silica, both were about twice as far off as predicting no change. Against internal photoemission, the conduction edges of insulators other than silica lay 0.5 eV too low on silicon, on average, and 0.5 eV too high on germanium. Barriers for holes were 0.7 eV too high on average, and Al₂O₃'s and HfO₂'s on silicon 0.9 to 2.3 eV too high. Nine of the alloy channels weren't compared, SiGe among them. The channel's gap, which the barrier for electrons subtracts, is unchecked, as are the density, the permittivity and the bonds.", "properties": {}}, "known_limit": "Where our DFT code holds a lanthanide's 4f shell in the core, it uses pslibrary's PAW files with an added f projector. That projector was set by agreement with VASP, so a repeat in VASP isn't wholly independent.", "caveats": ["The potential feels no long-range field, and it sets where the ions near the interface end up, and so the interface's dipole. Melting eight pairs again in r²SCAN moved their mean barriers by up to 0.7 eV, and the standard errors leave that out.", "A stack has a gap if r²SCAN gives it over 0.3 eV at its one k-point. The others are averaged in, and the mean is unsound if they are the majority.", "The learned potential treated Sm as Y. DFT has Sm with its 4f shell in the core, so the edges leave out any 4f levels.", "By our own rule, a cell is partly crystallised if its cations' strongest Bragg peak is over half a perfect crystal's. Glassy ones have 0.15 to 0.4 of it, and some lie between.", "The hybrid's gaps of these glasses can miss those of real films by about 2 eV either way. Silica's is 9.9 eV against a measured 8.9 (Afanas'ev and Stesmans, 2000)."], "this_stack": {"electron_barrier_ev": 1.354, "hole_barrier_ev": 1.158, "r2scan_gap_at_one_k_point_ev": 1.614}, "mean_of_all_stacks": {"electron_barrier_ev": 1.511, "hole_barrier_ev": 1.001, "percent_with_a_gap": 90.0}, "partly_crystallised": false, "strongest_bragg_peak_of_the_cations": 0.361, "mean_atom_of_the_channel_faces": {"bonds_to_insulator_anions": 1.938, "bonds_to_insulator_cations": 0.0, "bonds_along_the_face": 0.0, "share_with_under_four_bonds": 0.125}, "largest_force_left_ev_angstrom": 0.303, "quench_ps": 13.8, "structure_from_learned_potential": {"lattice_angstrom": [[11.336, 0.0, 0.0], [0.0, 11.336, 0.0], [0.0, 0.0, 31.962]], "sites_fractional": [["Ga", 0.0516, 0.0359, 0.4399], ["Ga", 0.241, 0.2544, 0.433], ["Ga", 0.9335, 0.4488, 0.4376], ["Ga", 0.2674, 0.7517, 0.4445], ["Ga", 0.53, 0.0909, 0.4572], ["Ga", 0.7625, 0.2369, 0.4443], ["Ga", 0.4754, 0.4443, 0.4473], ["Ga", 0.7027, 0.7724, 0.4487], ["As", 0.111, 0.3887, 0.3969], ["As", 0.3846, 0.1311, 0.3985], ["As", 0.135, 0.8711, 0.3994], ["As", 0.3866, 0.6141, 0.4043], ["As", 0.6278, 0.3621, 0.4005], ["As", 0.8825, 0.1134, 0.3987], ["As", 0.6041, 0.9006, 0.402], ["As", 0.8542, 0.6314, 0.4072], ["Ga", 0.9987, 0.2488, 0.3539], ["Ga", 0.2557, 0.999, 0.3544], ["Ga", 0.996, 0.7468, 0.3567], ["Ga", 0.2521, 0.5067, 0.3557], ["Ga", 0.5032, 0.2512, 0.3528], ["Ga", 0.7472, 0.9943, 0.3555], ["Ga", 0.502, 0.7524, 0.3573], ["Ga", 0.7459, 0.4995, 0.3562], ["As", 0.125, 0.125, 0.3103], ["As", 0.375, 0.375, 0.3103], ["As", 0.125, 0.625, 0.3103], ["As", 0.375, 0.875, 0.3103], ["As", 0.625, 0.125, 0.3103], ["As", 0.875, 0.375, 0.3103], ["As", 0.625, 0.625, 0.3103], ["As", 0.875, 0.875, 0.3103], ["Ga", 0.0, 0.0, 0.266], ["Ga", 0.25, 0.25, 0.266], ["Ga", 0.0, 0.5, 0.266], ["Ga", 0.25, 0.75, 0.266], ["Ga", 0.5, 0.0, 0.266], ["Ga", 0.75, 0.25, 0.266], ["Ga", 0.5, 0.5, 0.266], ["Ga", 0.75, 0.75, 0.266], ["As", 0.125, 0.375, 0.2217], ["As", 0.375, 0.125, 0.2217], ["As", 0.125, 0.875, 0.2217], ["As", 0.375, 0.625, 0.2217], ["As", 0.625, 0.375, 0.2217], ["As", 0.875, 0.125, 0.2217], ["As", 0.625, 0.875, 0.2217], ["As", 0.875, 0.625, 0.2217], ["Ga", 0.0, 0.25, 0.1773], ["Ga", 0.25, 0.0, 0.1773], ["Ga", 0.0, 0.75, 0.1773], ["Ga", 0.25, 0.5, 0.1773], ["Ga", 0.5, 0.25, 0.1773], ["Ga", 0.75, 0.0, 0.1773], ["Ga", 0.5, 0.75, 0.1773], ["Ga", 0.75, 0.5, 0.1773], ["As", 0.125, 0.125, 0.133], ["As", 0.375, 0.375, 0.133], ["As", 0.125, 0.625, 0.133], ["As", 0.375, 0.875, 0.133], ["As", 0.625, 0.125, 0.133], ["As", 0.875, 0.375, 0.133], ["As", 0.625, 0.625, 0.133], ["As", 0.875, 0.875, 0.133], ["Ga", 0.003, 0.0001, 0.088], ["Ga", 0.2529, 0.2467, 0.0861], ["Ga", 0.0033, 0.5002, 0.0883], ["Ga", 0.2495, 0.7514, 0.0873], ["Ga", 0.5015, 0.9988, 0.0858], ["Ga", 0.7534, 0.2451, 0.0896], ["Ga", 0.4975, 0.5014, 0.0878], ["Ga", 0.7523, 0.7489, 0.087], ["As", 0.1278, 0.3804, 0.0403], ["As", 0.3679, 0.1128, 0.0384], ["As", 0.1239, 0.8762, 0.0416], ["As", 0.3808, 0.6363, 0.0412], ["As", 0.6233, 0.3628, 0.0468], ["As", 0.8829, 0.131, 0.0425], ["As", 0.6337, 0.8783, 0.0402], ["As", 0.8847, 0.6239, 0.0434], ["Ga", 0.0198, 0.2405, 0.9957], ["Ga", 0.2215, 0.0037, 0.9888], ["Ga", 0.9924, 0.7631, 0.9953], ["Ga", 0.2745, 0.4909, 0.9986], ["Ga", 0.4818, 0.2588, 0.0009], ["Ga", 0.7863, 0.9835, 0.9986], ["Ga", 0.5388, 0.7328, 0.9936], ["Ga", 0.7463, 0.4947, 0.0078], ["O", 0.1603, 0.6769, 0.4797], ["N", 0.0811, 0.799, 0.6816], ["Sm", 0.7547, 0.7802, 0.8166], ["Sm", 0.2838, 0.8532, 0.6844], ["Sm", 0.8303, 0.2256, 0.7339], ["Sm", 0.9948, 0.7688, 0.4926], ["Sm", 0.8353, 0.0165, 0.5082], ["O", 0.253, 0.9263, 0.5667], ["Sm", 0.2034, 0.6009, 0.5419], ["O", 0.7813, 0.4301, 0.9556], ["Sm", 0.0873, 0.5944, 0.6753], ["Sm", 0.3994, 0.0814, 0.9075], ["O", 0.8929, 0.6099, 0.9066], ["O", 0.2151, 0.1963, 0.5512], ["O", 0.0622, 0.4369, 0.5463], ["N", 0.1335, 0.9215, 0.7913], ["O", 0.2918, 0.2472, 0.9013], ["N", 0.8729, 0.3386, 0.4741], ["O", 0.0889, 0.684, 0.9591], ["Sm", 0.3967, 0.5828, 0.6173], ["Sm", 0.1059, 0.1564, 0.9063], ["O", 0.8806, 0.8662, 0.9714], ["Sm", 0.7361, 0.3336, 0.5374], ["O", 0.3788, 0.9987, 0.6457], ["Sm", 0.0601, 0.7491, 0.7689], ["O", 0.8386, 0.5993, 0.8202], ["O", 0.9204, 0.3551, 0.7762], ["Sm", 0.2526, 0.0217, 0.5071], ["O", 0.6673, 0.149, 0.7578], ["O", 0.2515, 0.2543, 0.6385], ["O", 0.0212, 0.2043, 0.8448], ["O", 0.6546, 0.6166, 0.9874], ["Sm", 0.9076, 0.5518, 0.5819], ["Sm", 0.5286, 0.0234, 0.6859], ["O", 0.3373, 0.6781, 0.7116], ["O", 0.8627, 0.9399, 0.6564], ["O", 0.6935, 0.6399, 0.7167], ["O", 0.7166, 0.7826, 0.8852], ["N", 0.4912, 0.7423, 0.9388], ["O", 0.1913, 0.5745, 0.6164], ["O", 0.7931, 0.9751, 0.8347], ["O", 0.3522, 0.8627, 0.4771], ["N", 0.4539, 0.4921, 0.7586], ["N", 0.7663, 0.9642, 0.5671], ["Sm", 0.6992, 0.6084, 0.9215], ["Sm", 0.394, 0.3031, 0.5295], ["N", 0.1442, 0.1535, 0.4652], ["O", 0.532, 0.9988, 0.8679], ["Sm", 0.8472, 0.099, 0.6139], ["O", 0.7676, 0.5263, 0.5368], ["O", 0.7584, 0.0649, 0.9479], ["Al", 0.9556, 0.6113, 0.8563], ["O", 0.6351, 0.0952, 0.6291], ["Sm", 0.2228, 0.5863, 0.8497], ["Sm", 0.038, 0.2643, 0.5145], ["Sm", 0.6422, 0.1123, 0.8268], ["O", 0.5259, 0.2316, 0.9432], ["Sm", 0.4131, 0.4075, 0.9174], ["Sm", 0.6693, 0.8302, 0.6092], ["O", 0.8185, 0.8343, 0.4816], ["Sm", 0.5852, 0.0633, 0.5569], ["O", 0.9381, 0.0814, 0.7502], ["Sm", 0.8061, 0.5204, 0.756], ["O", 0.2208, 0.2585, 0.77], ["O", 0.5804, 0.4838, 0.8915], ["O", 0.4308, 0.1063, 0.5053], ["N", 0.7609, 0.372, 0.6102], ["Sm", 0.993, 0.833, 0.6163], ["Sm", 0.5196, 0.7234, 0.7387], ["Sm", 0.097, 0.422, 0.767], ["Sm", 0.0221, 0.0341, 0.6924], ["O", 0.0324, 0.9577, 0.4951], ["O", 0.478, 0.2209, 0.6961], ["Al", 0.4595, 0.8003, 0.512], ["N", 0.3075, 0.7468, 0.8743], ["O", 0.5815, 0.7277, 0.4863], ["Sm", 0.8336, 0.9303, 0.9055], ["Sm", 0.5885, 0.5944, 0.5354], ["O", 0.8765, 0.8031, 0.762], ["Sm", 0.5817, 0.2871, 0.6327], ["O", 0.1127, 0.1208, 0.9751], ["O", 0.212, 0.0694, 0.7068], ["O", 0.9933, 0.5686, 0.7358], ["N", 0.3808, 0.6873, 0.546], ["O", 0.9943, 0.2979, 0.9403], ["Sm", 0.3054, 0.2677, 0.8313], ["Sm", 0.5053, 0.8055, 0.8726], ["Sm", 0.9725, 0.0352, 0.8132], ["O", 0.5921, 0.6465, 0.6018], ["Sm", 0.6879, 0.5483, 0.6535], ["O", 0.2796, 0.0655, 0.8458], ["N", 0.9171, 0.204, 0.6706], ["Sm", 0.5409, 0.5199, 0.8222], ["O", 0.3605, 0.4494, 0.8507], ["N", 0.0494, 0.4764, 0.8607], ["N", 0.6742, 0.1375, 0.484], ["O", 0.2058, 0.5836, 0.7806], ["O", 0.6262, 0.8505, 0.6801], ["O", 0.5392, 0.4337, 0.5018], ["Sm", 0.1768, 0.8891, 0.8623], ["Al", 0.3154, 0.5473, 0.7403], ["Sm", 0.2919, 0.7415, 0.9429], ["O", 0.3602, 0.7661, 0.6309], ["O", 0.8872, 0.1877, 0.5468], ["O", 0.7468, 0.2336, 0.8684], ["O", 0.3938, 0.3876, 0.9856], ["N", 0.5707, 0.7189, 0.8071], ["O", 0.021, 0.7054, 0.5561], ["Al", 0.3722, 0.8312, 0.5819], ["O", 0.4782, 0.223, 0.8104], ["Sm", 0.2871, 0.2572, 0.7025], ["O", 0.0131, 0.9848, 0.8846], ["Sm", 0.5477, 0.3142, 0.7541], ["Sm", 0.1614, 0.3831, 0.6034], ["Sm", 0.72, 0.2538, 0.9339], ["Sm", 0.8139, 0.7936, 0.6969], ["Sm", 0.0322, 0.5007, 0.9344], ["O", 0.3222, 0.4433, 0.568], ["O", 0.7794, 0.4022, 0.6975], ["O", 0.9928, 0.4473, 0.6387], ["N", 0.5117, 0.8859, 0.5592], ["Sm", 0.8965, 0.3444, 0.8439], ["O", 0.6809, 0.4102, 0.7909], ["N", 0.8422, 0.6873, 0.6322], ["O", 0.0506, 0.0239, 0.6188], ["Sm", 0.2807, 0.0266, 0.7728], ["O", 0.0545, 0.7238, 0.8402], ["O", 0.3425, 0.3539, 0.4647], ["O", 0.2505, 0.5231, 0.9392], ["Al", 0.8724, 0.3508, 0.6531], ["O", 0.4153, 0.9166, 0.7351], ["O", 0.214, 0.4524, 0.7095], ["N", 0.2678, 0.9555, 0.9347], ["O", 0.5549, 0.2617, 0.566], ["Sm", 0.2311, 0.0795, 0.6109], ["O", 0.514, 0.46, 0.6502]]}, "structure_after_r2scan": {"lattice_angstrom": [[11.336, 0.0, 0.0], [0.0, 11.336, 0.0], [0.0, 0.0, 31.962]], "sites_fractional": [["Ga", 0.0474, 0.0408, 0.4358], ["Ga", 0.2382, 0.2604, 0.4287], ["Ga", 0.9274, 0.4534, 0.4365], ["Ga", 0.2593, 0.746, 0.4383], ["Ga", 0.521, 0.0982, 0.4495], ["Ga", 0.7553, 0.2447, 0.4417], ["Ga", 0.4732, 0.4493, 0.4439], ["Ga", 0.6914, 0.7723, 0.4488], ["As", 0.1044, 0.3945, 0.3955], ["As", 0.379, 0.137, 0.3933], ["As", 0.1283, 0.8725, 0.3964], ["As", 0.3868, 0.6152, 0.4008], ["As", 0.6248, 0.3678, 0.398], ["As", 0.8783, 0.1188, 0.3971], ["As", 0.5985, 0.9019, 0.4006], ["As", 0.8462, 0.6326, 0.4054], ["Ga", 0.998, 0.25, 0.3532], ["Ga", 0.2541, 0.9991, 0.3532], ["Ga", 0.9917, 0.7445, 0.3562], ["Ga", 0.251, 0.5052, 0.3546], ["Ga", 0.5048, 0.2539, 0.3506], ["Ga", 0.7465, 0.994, 0.3552], ["Ga", 0.5016, 0.7527, 0.3559], ["Ga", 0.746, 0.4995, 0.3545], ["As", 0.125, 0.125, 0.3103], ["As", 0.375, 0.375, 0.3103], ["As", 0.125, 0.625, 0.3103], ["As", 0.375, 0.875, 0.3103], ["As", 0.625, 0.125, 0.3103], ["As", 0.875, 0.375, 0.3103], ["As", 0.625, 0.625, 0.3103], ["As", 0.875, 0.875, 0.3103], ["Ga", 0.0, 0.0, 0.266], ["Ga", 0.25, 0.25, 0.266], ["Ga", 0.0, 0.5, 0.266], ["Ga", 0.25, 0.75, 0.266], ["Ga", 0.5, 0.0, 0.266], ["Ga", 0.75, 0.25, 0.266], ["Ga", 0.5, 0.5, 0.266], ["Ga", 0.75, 0.75, 0.266], ["As", 0.125, 0.375, 0.2217], ["As", 0.375, 0.125, 0.2217], ["As", 0.125, 0.875, 0.2217], ["As", 0.375, 0.625, 0.2217], ["As", 0.625, 0.375, 0.2217], ["As", 0.875, 0.125, 0.2217], ["As", 0.625, 0.875, 0.2217], ["As", 0.875, 0.625, 0.2217], ["Ga", 0.0, 0.25, 0.1773], ["Ga", 0.25, 0.0, 0.1773], ["Ga", 0.0, 0.75, 0.1773], ["Ga", 0.25, 0.5, 0.1773], ["Ga", 0.5, 0.25, 0.1773], ["Ga", 0.75, 0.0, 0.1773], ["Ga", 0.5, 0.75, 0.1773], ["Ga", 0.75, 0.5, 0.1773], ["As", 0.125, 0.125, 0.133], ["As", 0.375, 0.375, 0.133], ["As", 0.125, 0.625, 0.133], ["As", 0.375, 0.875, 0.133], ["As", 0.625, 0.125, 0.133], ["As", 0.875, 0.375, 0.133], ["As", 0.625, 0.625, 0.133], ["As", 0.875, 0.875, 0.133], ["Ga", 0.0036, 0.9994, 0.09], ["Ga", 0.2515, 0.2464, 0.0876], ["Ga", 0.003, 0.5008, 0.0903], ["Ga", 0.2483, 0.752, 0.089], ["Ga", 0.5019, 0.9966, 0.0877], ["Ga", 0.7541, 0.2444, 0.0918], ["Ga", 0.4997, 0.4999, 0.089], ["Ga", 0.7494, 0.7512, 0.0885], ["As", 0.1212, 0.377, 0.044], ["As", 0.368, 0.1099, 0.0431], ["As", 0.1214, 0.8742, 0.0452], ["As", 0.3793, 0.6347, 0.0454], ["As", 0.6271, 0.3615, 0.0497], ["As", 0.8789, 0.1263, 0.0472], ["As", 0.627, 0.8744, 0.0421], ["As", 0.8884, 0.6323, 0.048], ["Ga", 0.0106, 0.2344, 0.0014], ["Ga", 0.2241, 0.0021, 0.9958], ["Ga", 0.9859, 0.7711, 0.9977], ["Ga", 0.2724, 0.4855, 0.0063], ["Ga", 0.4843, 0.2535, 0.0071], ["Ga", 0.7775, 0.9855, 0.0037], ["Ga", 0.5358, 0.7196, 0.9973], ["Ga", 0.7563, 0.4969, 0.0157], ["O", 0.1581, 0.6651, 0.4732], ["N", 0.0605, 0.7946, 0.6892], ["Sm", 0.7687, 0.7622, 0.8243], ["Sm", 0.2688, 0.8533, 0.6917], ["Sm", 0.7952, 0.2191, 0.7372], ["Sm", 0.9997, 0.7753, 0.4886], ["Sm", 0.8198, 0.0172, 0.5019], ["O", 0.1895, 0.8893, 0.5629], ["Sm", 0.1996, 0.5902, 0.5377], ["O", 0.8087, 0.4404, 0.9645], ["Sm", 0.0526, 0.5823, 0.6719], ["Sm", 0.4069, 0.0769, 0.9144], ["O", 0.8992, 0.6174, 0.9124], ["O", 0.2086, 0.188, 0.5496], ["O", 0.0723, 0.423, 0.5435], ["N", 0.123, 0.9136, 0.7976], ["O", 0.292, 0.2438, 0.9119], ["N", 0.8642, 0.3441, 0.4725], ["O", 0.086, 0.6893, 0.9643], ["Sm", 0.3799, 0.5951, 0.6277], ["Sm", 0.108, 0.146, 0.9151], ["O", 0.8736, 0.8736, 0.9755], ["Sm", 0.7199, 0.3303, 0.5369], ["O", 0.3565, 0.0235, 0.6653], ["Sm", 0.0602, 0.733, 0.7684], ["O", 0.836, 0.5526, 0.8313], ["O", 0.9207, 0.329, 0.7782], ["Sm", 0.2445, 0.0141, 0.5038], ["O", 0.6231, 0.1189, 0.7579], ["O", 0.3095, 0.2437, 0.6277], ["O", 0.0663, 0.214, 0.8423], ["O", 0.6565, 0.6116, 0.9958], ["Sm", 0.9182, 0.537, 0.5791], ["Sm", 0.5342, 0.0172, 0.7011], ["O", 0.3357, 0.6573, 0.7036], ["O", 0.8467, 0.9186, 0.6439], ["O", 0.6856, 0.6232, 0.7134], ["O", 0.7136, 0.7798, 0.8924], ["N", 0.4938, 0.712, 0.9414], ["O", 0.1725, 0.5729, 0.6139], ["O", 0.7935, 0.9619, 0.8351], ["O", 0.3396, 0.8573, 0.4707], ["N", 0.4509, 0.5016, 0.7632], ["N", 0.7363, 0.9603, 0.5599], ["Sm", 0.7042, 0.6035, 0.9281], ["Sm", 0.3798, 0.305, 0.5245], ["N", 0.1474, 0.1537, 0.4599], ["O", 0.5469, 0.9888, 0.875], ["Sm", 0.8173, 0.1039, 0.6112], ["O", 0.7491, 0.5237, 0.546], ["O", 0.7387, 0.0751, 0.957], ["Al", 0.9583, 0.5958, 0.863], ["O", 0.6092, 0.069, 0.6285], ["Sm", 0.2267, 0.5787, 0.8489], ["Sm", 0.0303, 0.2539, 0.5106], ["Sm", 0.6408, 0.1087, 0.8303], ["O", 0.5247, 0.2294, 0.9503], ["Sm", 0.4171, 0.4036, 0.9262], ["Sm", 0.6483, 0.8555, 0.6145], ["O", 0.8165, 0.8272, 0.4773], ["Sm", 0.5642, 0.0655, 0.5483], ["O", 0.8947, 0.057, 0.7531], ["Sm", 0.8035, 0.5146, 0.7576], ["O", 0.2762, 0.2439, 0.7692], ["O", 0.6095, 0.4418, 0.9009], ["O", 0.4181, 0.1152, 0.4948], ["N", 0.7444, 0.3343, 0.6125], ["Sm", 0.0112, 0.8299, 0.6121], ["Sm", 0.5195, 0.6992, 0.7442], ["Sm", 0.1024, 0.3927, 0.763], ["Sm", 0.0003, 0.0193, 0.6951], ["O", 0.0248, 0.9718, 0.4912], ["O", 0.4747, 0.2186, 0.6989], ["Al", 0.4397, 0.8097, 0.5095], ["N", 0.3015, 0.7402, 0.8789], ["O", 0.5739, 0.7454, 0.4902], ["Sm", 0.8099, 0.9482, 0.9087], ["Sm", 0.5661, 0.5978, 0.5381], ["O", 0.8651, 0.7367, 0.7631], ["Sm", 0.5347, 0.2725, 0.6321], ["O", 0.1165, 0.1214, 0.9855], ["O", 0.1821, 0.0519, 0.7199], ["O", 0.9949, 0.5398, 0.7374], ["N", 0.3742, 0.6909, 0.5437], ["O", 0.9804, 0.2804, 0.9455], ["Sm", 0.2814, 0.2647, 0.8416], ["Sm", 0.5048, 0.7933, 0.8755], ["Sm", 0.9726, 0.0436, 0.8157], ["O", 0.576, 0.6639, 0.6069], ["Sm", 0.6873, 0.5309, 0.6495], ["O", 0.2755, 0.055, 0.8553], ["N", 0.8927, 0.1839, 0.6738], ["Sm", 0.5571, 0.4922, 0.8289], ["O", 0.3693, 0.4455, 0.8578], ["N", 0.0595, 0.4701, 0.8706], ["N", 0.6613, 0.1436, 0.478], ["O", 0.2039, 0.5666, 0.7771], ["O", 0.6263, 0.847, 0.6868], ["O", 0.534, 0.4367, 0.4981], ["Sm", 0.1601, 0.8791, 0.8696], ["Al", 0.3133, 0.5308, 0.7359], ["Sm", 0.2884, 0.7336, 0.9495], ["O", 0.3263, 0.7948, 0.6285], ["O", 0.8755, 0.1809, 0.5446], ["O", 0.7736, 0.2076, 0.8732], ["O", 0.3945, 0.3842, 0.9966], ["N", 0.5839, 0.6927, 0.8139], ["O", 0.0144, 0.6962, 0.5514], ["Al", 0.3266, 0.8182, 0.5752], ["O", 0.4736, 0.2225, 0.8286], ["Sm", 0.2808, 0.2104, 0.696], ["O", 0.9985, 0.9933, 0.8894], ["Sm", 0.4974, 0.3, 0.7619], ["Sm", 0.1711, 0.3659, 0.6031], ["Sm", 0.7227, 0.2707, 0.9374], ["Sm", 0.8177, 0.7753, 0.6955], ["Sm", 0.0279, 0.4969, 0.9446], ["O", 0.3297, 0.45, 0.5693], ["O", 0.7918, 0.4013, 0.6974], ["O", 0.9911, 0.4088, 0.6353], ["N", 0.4331, 0.923, 0.554], ["Sm", 0.9083, 0.3412, 0.8474], ["O", 0.6755, 0.3692, 0.7874], ["N", 0.8746, 0.6515, 0.6381], ["O", 0.0705, 0.0224, 0.6257], ["Sm", 0.2811, 0.0183, 0.7822], ["O", 0.0394, 0.7122, 0.8412], ["O", 0.3353, 0.3665, 0.4588], ["O", 0.2473, 0.5171, 0.949], ["Al", 0.863, 0.331, 0.6537], ["O", 0.4079, 0.8969, 0.7444], ["O", 0.2212, 0.4257, 0.7055], ["N", 0.2644, 0.9528, 0.9418], ["O", 0.539, 0.2594, 0.5617], ["Sm", 0.2524, 0.0541, 0.6054], ["O", 0.5042, 0.4579, 0.6511]]}, "definitions": "The barrier for holes is the channel's valence edge less the insulator's, and that for electrons is the insulator's conduction edge less the channel's. By our own rule, the glass's valence edge passes over one filled level for every 20 anions, which in oxides usually puts it 0.2 to 0.7 eV under the highest, and with nitrogen can put it further. Its conduction edge passes over up to as many empty levels that are spread over fewer than ten atoms.", "run_times": ["r²SCAN and HSE06 on the channel's crystal in our DFT code (8 atoms): 46 s on 16 vCPUs (Intel Xeon).", "melt, quench and vibrations of the glass with PET-MAD, 6 runs (97 atoms): 1,919 to 2,380 s each on 4 vCPUs (AMD EPYC).", "r²SCAN relaxation of the glass in our DFT code, 6 runs (97 atoms): 232 to 1,202 s each on 16 vCPUs (AMD EPYC, Intel Xeon).", "levels of the glass in our DFT code, once with HSE06 and twice with dielectric-dependent PBE0, 6 runs (97 atoms): 254 to 548 s each on 16 vCPUs (AMD EPYC, Intel Xeon).", "melt and quench of the insulator on the channel with PET-MAD, 10 runs (224 atoms): 637 to 1,278 s each on 16 vCPUs (AMD EPYC, Intel Xeon).", "r²SCAN relaxation of the stack in our DFT code, 10 runs (224 atoms): 346 to 1,030 s each on 16 vCPUs (AMD EPYC, Intel Xeon)."]}